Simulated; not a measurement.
{"formula": "Ba2RhZrO6", "space_group": "Fm-3m", "property": "magnetic moments under pressure", "method": {"name": "r²SCAN, from cells of slightly less and more volume with the shape and atoms relaxed, at 0 K", "program": "dft", "known_error": "In our tests of r²SCAN on three strongly magnetic metals, the net moment's fall with pressure was within 12% of the measured one in two of them, but three times too small in YFe₂, and in 29 crystals whose d ln m/d ln V was 1 or more, another meta-GGA found no magnetic order in half, and typically differed by a factor of two in the rest."}, "notes": ["The remaining notes are on the crystal's structure and ground state.", "Without a U, r²SCAN can turn an insulating oxide or halide with moments into a metal.", "r²SCAN can give a metal moments that are too large, or that the real one lacks, and can choose the wrong order."], "caution": "The crystal's structure or ground state is in some doubt; see the notes after the results.", "values": {"log_moment_slope_with_log_volume": 0.14, "hydrostatic_bulk_modulus_GPa": 171}, "structure": {"cell": {"a": 8.185}, "sites": [["Ba", "8c", 0.25, 0.25, 0.25], ["Rh", "4a", 0, 0, 0], ["Zr", "4b", 0.5, 0.5, 0.5], ["O", "24e", 0.2452, 0, 0]], "relaxed_in": "r²SCAN", "starting_structure": "a calculated one from the Alexandria database"}, "ground_state": {"method": "r²SCAN", "program": "dft", "energy_above_hull_meV_per_atom": 16, "magnetic_order": "ferromagnetic"}, "notes_on_the_results": {"notes": ["With 2% less and more volume (steps of 0.02 in ln V), and the shape and atoms relaxed, in the same magnetic order, the pressure changes by +3.57 and −3.26 GPa, which is a bulk modulus of 171 GPa.", "The integral of the spin density's size, which is 0.11 μB per atom, changes by −0.27% when squeezed and by +0.28% when stretched, so d ln m/d ln V is 0.14. The net moment doesn't change.", "The remaining notes are on the crystal's structure and ground state.", "The Rh ions lie on a symmetry axis and, by a rough count from the net moment, may have their d level partly filled. Uniform strains that split it led to no clearly lower state, but no run started from a Jahn–Teller distortion that alternates from ion to ion. So r²SCAN could have missed a gap that needs such a distortion, or an order of the orbitals or charges.", "The ground state leaves out spin–orbit coupling, which is strong on Rh, and can change or remove the moments, and with them the order and any gap."]}, "run_times": {"this_property": ["r²SCAN relaxation in a fixed cell, 3 runs (10 atoms, 9×9×9 k-mesh, spin-polarised): from 9 s (2 steps) to 13 s (3 steps) on 16 vCPUs (AMD EPYC), summing to 33 s."]}}